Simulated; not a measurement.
{"formula": "InSe", "space_group": "C2/m", "property": "point defect", "of": {"defect": "O on Se's site"}, "method": {"name": "HSE06 supercell at one k-point, with the atoms held where r²SCAN+rVV10 left them after a search in PBEsol, and corrected for its size", "program": "VASP 6.6.1, with our DFT code for the band gap and the permittivities, and pydefect 0.10.1 for the correction", "known_error": "This sort of defect wasn't checked systematically, but donors' levels deeper than 0.1 eV were 0.3 eV from measured ones on average, and anion vacancies' 0.5 eV."}, "notes": ["Charges from +2 to −2 were calculated, in a supercell of 48 atoms whose images lie 11.1 Å apart. There, at one mean-value k-point, away from Γ, VASP relaxed 14 defect structures with PBEsol, and then, with r²SCAN+rVV10, the best at each charge that the defect held. A relaxation stops, often at its first step in the second functional, once it is predicted to gain under 4 meV more in the first or 8 meV in the second, and that gain is counted. One that runs out of steps may have up to 50 meV left. The size correction (after Kumagai and Oba) uses a static permittivity of 11 to 20 by axis.", "An electron that might trap itself beside it wasn't sought. Only the nearest neighbours are listed, so longer bonds may be left out.", "The remaining notes are on the crystal's structure and ground state.", "The gap in r²SCAN+rVV10 is typically 20 to 30% too narrow, by our tests."], "caution": "The crystal's structure or ground state is in some doubt; see the notes after the results.", "structure": {"cell": {"a": 11.752, "b": 4.106, "c": 4.711, "beta": 110.35}, "sites": [["In", "4i", 0.1131, 0, 0.4644], ["Se", "4i", 0.3424, 0, 0.8506]], "relaxed_in": "r²SCAN+rVV10", "starting_structure": "a calculated one from the Materials Project"}, "values": {"host_band_gap_eV": 1.58, "stable_charges": [0], "transition_levels": []}, "ground_state": {"method": "r²SCAN+rVV10", "program": "our DFT code", "energy_above_hull_meV_per_atom": 14, "magnetic_order": "none"}, "notes_on_the_results": {"notes": ["VASP then ran HSE06 on two of the defect's structures and on the perfect cell, with the atoms held. Those are the states that were stable in r²SCAN or might become so, and the hybrid hasn't tested any other charge. The valence-band top is the perfect cell's highest level, moved by r²SCAN's step from its k-point to the true top, and the gap of 1.6 eV is HSE06's by our DFT code.", "The defect is neutral at every Fermi level, with no level found in the gap. No positive state was found to be stable in the gap. No negative state was found to be stable in the gap (though the crossing (0/−2) lies only 0.09 eV inside the conduction band).", "Counting from the valence-band top, the study from r²SCAN+rVV10's energies, in the same gap, has no level in the gap.", "At a charge of 0, it has 3 In at 2.16 Å, where Se had 3 In at 2.68 Å, and lies 0.8 Å off the site.", "The remaining notes are on the crystal's structure and ground state.", "The crystal lies 14 meV per atom above another structure of this formula, one from the Materials Project in space group R3m."]}, "run_times": {"this_property": ["Our DFT code, r²SCAN single point, 2 runs (4 atoms): 6 s (100 k-points) and 10 s (360 k-points) on 4 vCPUs (AMD EPYC).", "Our DFT code, r²SCAN single point with band energies, 5 runs (4 atoms): from 6 s (100 k-points, bands at 11 k-points) to 10 s (100 k-points, bands at 156 k-points) on 4 vCPUs (AMD EPYC), summing to 38 s.", "Our DFT code, HSE06 single point with band energies (4 atoms, 147 k-points, bands at 8 k-points): 80 s on 16 vCPUs (AMD EPYC).", "Our DFT code, r²SCAN DFPT Γ-point phonons, permittivity and Born charges with their ground state (4 atoms, 147 k-points, 784-point k-mesh for the density and further k-points of its own for the field's response): 34 s on 16 vCPUs (AMD EPYC).", "pydefect, finite-size charge corrections, 17 runs: 2 to 3 s each on 4 vCPUs (AMD EPYC), summing to 36 s.", "Its runs, timed or not, include those on the perfect crystal, and the semilocal search for the defect's structures."]}}